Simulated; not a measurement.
{"formula": "C12H12Cu2O4S4", "space_group": "P2_1/c", "property": "band gap", "method": {"name": "HSE06, without phonons or spin–orbit coupling, but for the values that name the coupling", "program": "dft", "known_error": "In our tests on 80 compounds of Cu or Ag, HSE06 missed the measured gap by 0.35 eV on average, and was usually too narrow."}, "notes": ["HSE06's band edges were sought on its k-mesh, at points where the ground state's bands lie at or near their edges, and where its own levels pointed to a narrower gap. So a place that symmetry doesn't fix is usually taken from those bands, and is only rough.", "Coordinates of k are in the reciprocal axes of the conventional cell.", "The remaining notes are on the crystal's structure and ground state.", "r²SCAN binds monovalent Cu in oxides too weakly against divalent Cu and the metal, by about 0.1 eV for each Cu atom in our test against measurement. So it makes Cu₂O unstable against CuO and Cu, though the real one is stable."], "structure": {"cell": {"a": 6.718, "b": 12.681, "c": 9.897, "beta": 112.32}, "sites": [["Cu", "4e", 0.0333, 0.2007, 0.0874], ["H", "4e", 0.0138, 0.0339, 0.6215], ["H", "4e", 0.0744, 0.6053, 0.1352], ["H", "4e", 0.1944, 0.064, 0.4149], ["H", "4e", 0.2547, 0.7213, 0.7613], ["H", "4e", 0.3555, 0.6153, 0.8859], ["H", "4e", 0.4621, 0.213, 0.6265], ["C", "4e", 0.0278, 0.0436, 0.3501], ["C", "4e", 0.2132, 0.1707, 0.8481], ["C", "4e", 0.2795, 0.5199, 0.4284], ["C", "4e", 0.3602, 0.0817, 0.9282], ["C", "4e", 0.3748, 0.6987, 0.8667], ["C", "4e", 0.4197, 0.602, 0.5003], ["O", "4e", 0.127, 0.2263, 0.9153], ["O", "4e", 0.1926, 0.1824, 0.7169], ["S", "4e", -0.0041, 0.541, 0.3394], ["S", "4e", 0.3256, 0.7322, 0.5116]], "relaxed_in": "r²SCAN+rVV10", "starting_structure": "a measured one from the Crystallography Open Database"}, "values": {"band_gap_eV": 2.87, "gap_type": "indirect", "valence_top_at": "near k = (0.17, 0, −0.5)", "conduction_bottom_at": "zone-boundary point k = (0.5, 0, 0)", "least_direct_gap_eV": 2.9, "least_direct_gap_at": "near k = (0.27, 0, 0.15)", "band_gap_with_spin_orbit_eV": 2.86}, "ground_state": {"method": "r²SCAN+rVV10", "program": "dft", "energy_above_hull_meV_per_atom": 230, "band_gap_eV": 1.71, "magnetic_order": "none"}, "notes_on_the_results": {"notes": ["The gap with spin–orbit coupling is HSE06's, less the 0.01 eV that the coupling takes from the gap in r²SCAN on this structure."]}, "run_times": {"this_property": ["HSE06 single point with band energies (68 atoms, 12 k-points, bands at 8 k-points): 45 s on 32 vCPUs (AMD EPYC).", "r²SCAN single point, 2 runs (68 atoms): 10 s (12 k-points) and 18 s (48 k-points) on 16 vCPUs (AMD EPYC).", "r²SCAN single point with band energies, 2 runs (68 atoms, 12 k-points): 23 s (bands at 35 k-points) and 34 s (bands at 69 k-points) on 16 vCPUs (AMD EPYC).", "r²SCAN+SOC single point with band energies (68 atoms, 12 k-points, with a search for the band edges over many further k-points): 35 s on 16 vCPUs (AMD EPYC).", "Together these used 56 vCPU-minutes.", "Of these, the runs added for a study of the band edges with spin–orbit coupling (methods run: r²SCAN, r²SCAN+SOC) used 32 vCPU-minutes.", "A calculation may also rest on runs that weren't added for it."]}}